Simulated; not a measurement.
{"material": "amorphous SiO₂/largely crystalline HfO₂ with an oxide layer of 50% Ga and 50% V", "family": "dipole layers between amorphous silica and largely crystalline hafnia", "design": {"dopant": "V", "codopant": "Ga", "share": 50}, "added_cations_1e14_per_cm2": {"Ga": 3.63, "V": 3.63}, "method": "Learned potentials made this structure. NEP89 quenched the two films, and PET-MAD relaxed them, and then, with every mass set to 25 u, melted the middle of the stack at 5000 K, held it at 3200 K for 4.5 ps, cooled it to 1400 K in 9 ps and then to 100 K, and relaxed it. r²SCAN at 500 eV (PAW, Γ point, dipole correction) then relaxed it for up to 12 steps, towards 0.12 eV/Å. Atoms tagged 0 stayed where the potentials put them, and those tagged 2 moved as one body. The undoped stacks' and crystalline oxides' values were calculated beforehand in the DFT code, with the same PAW files. A threshold shift is the vacuum step of a blank, which is the same stack with a layer of HfO₂, less this stack's.", "check_against_measurements": "This method missed its check: for six elements, differences between mean shifts were 0.32 V off, where 0.25 was allowed and predicting no change gives 0.44. That supports a large change's direction, and not its size. The other quantities are unchecked. No measured shift was compared for Ga. No measured shift was compared for V.", "limits": "There is no silicon channel, gate metal or fixed charge, and the layer was put at the interface by hand. The potentials have no explicit long-range electrostatics. PET-MAD's energies favour large dipoles more than r²SCAN's do, so it probably exaggerates differences between layers. The slab's free faces can set its gap. The melt's height is fixed by an assumed volume for each oxide, which the added thickness mostly repeats.", "note": "This is one small glass. Its step scatters from glass to glass by 0.6 to 1.2 V, depending on the layer, so only the mean of many is a prediction. A state's shares are as the DFT code divides it among the atoms, and another division would give other shares.", "zero_of_the_shifts": "The blank only adds HfO₂ to HfO₂, which should shift nothing, yet its vacuum step lies 0.26 ± 0.05 V from that of the stack with no layer, for an unknown cause. So the zero of these shifts is unsure by about that much, and those from the blank were mostly more negative than the measured ones. This layer's mean shift is negative from the blank and positive from the stack with no layer, so the calculation doesn't show which way it moves a threshold.", "threshold_shift_of_all_cells_V": {"mean": -0.063, "standard_error": 0.073, "cells": 124, "mean_from_the_stack_with_no_layer": 0.216}, "r2SCAN": {"vacuum_step_hafnia_less_silica_eV": -0.168, "slab_gap_eV": 2.121, "highest_filled_state_shares": {"O": 0.94, "Si": 0.0, "Hf": 0.05, "V": 0.0, "Ga": 0.0}, "lowest_empty_state_shares": {"O": 0.25, "Si": 0.0, "Hf": 0.03, "V": 0.71, "Ga": 0.01}, "threshold_shift_V": -0.286, "largest_force_left_eV_per_angstrom": 0.189, "dopants": {"Ga": {"effective_coordination_number": 4.17, "oxygen_bond_angstrom": 1.856, "share_of_its_oxygens_on_Si": 0.31, "share_of_its_oxygens_on_Hf": 0.62}, "V": {"effective_coordination_number": 3.86, "oxygen_bond_angstrom": 1.727, "share_of_its_oxygens_on_Si": 0.07, "share_of_its_oxygens_on_Hf": 0.53}}, "Si_O_Si_bridges": 45, "oxygens_on_one_Si": 7, "O_O_bonds": 0}, "structure_from_the_learned_potentials": {"cell_angstrom": [10.5, 10.5, 30.0], "elements": "O O Si Si Si O O O Si O O Si O O Si O Si O Si Si O O O O O Si O Si O O O O Si O Si Si O O Si O O O O Si O O O O O O Si O O Si O O O O O O Si O Si O Si Si O O O Si Si O O O O O O O Hf O O Hf O Hf O Hf Hf O Hf O Hf Hf O O Hf O O O Hf O O O O O O Hf O O Hf O O Hf O O Hf O Hf O Hf O Hf Hf Hf O Hf O Hf O O O Hf O O O O O O O O O Hf O O Hf O V O O Ga V O Ga O O O O V O O O O O O O V Ga Ga O", "tags": "111000111001100110111010000111100000001000100111101011110011111010111000221111211121221112211211222122211221112111112111122122111212121122111112111111111111111111111111", "positions_angstrom": [[4.803, 9.501, 10.978], [9.596, 0.538, 10.869], [0.842, 6.564, 11.524], [5.177, 0.056, 7.138], [10.236, 8.836, 7.524], [8.065, 0.122, 8.837], [1.78, 2.503, 13.953], [1.751, 10.344, 10.691], [6.89, 2.613, 11.198], [1.141, 4.42, 7.917], [4.697, 5.555, 5.957], [9.886, 2.113, 10.902], [0.726, 0.132, 13.1], [2.021, 5.082, 5.553], [1.091, 3.98, 6.351], [1.114, 8.137, 11.893], [4.535, 9.017, 12.5], [6.965, 6.523, 7.101], [8.995, 9.886, 9.948], [4.842, 4.655, 9.754], [1.337, 6.242, 9.971], [5.476, 10.496, 8.701], [8.015, 6.696, 9.502], [4.266, 1.364, 6.739], [8.49, 2.088, 7.108], [3.159, 6.142, 6.083], [2.283, 10.496, 5.767], [5.017, 0.412, 10.193], [1.499, 5.576, 12.66], [0.85, 2.269, 10.119], [5.012, 5.961, 10.692], [9.384, 10.019, 6.728], [2.674, 8.983, 6.281], [4.204, 9.258, 6.858], [2.622, 1.268, 6.751], [8.585, 3.684, 6.764], [8.774, 4.814, 7.945], [2.877, 6.382, 7.67], [2.1, 1.201, 9.89], [6.706, 0.15, 6.532], [2.934, 7.616, 5.399], [1.292, 8.655, 7.112], [3.065, 9.58, 12.877], [8.154, 0.487, 7.259], [1.854, 2.555, 6.172], [8.349, 8.77, 10.929], [3.242, 4.511, 9.473], [3.934, 3.583, 14.713], [5.748, 3.559, 10.559], [9.471, 7.399, 7.331], [5.505, 3.381, 13.89], [7.084, 4.106, 6.174], [4.717, 7.433, 12.736], [0.382, 1.685, 13.558], [6.289, 1.124, 10.913], [7.91, 0.293, 12.85], [10.009, 3.853, 5.918], [5.543, 4.683, 8.321], [4.006, 9.877, 18.372], [9.715, 6.462, 11.516], [8.328, 7.14, 11.017], [5.445, 4.883, 13.152], [1.62, 9.644, 12.132], [2.164, 1.002, 8.311], [5.61, 6.188, 12.181], [2.068, 5.464, 8.734], [8.414, 2.814, 10.585], [3.696, 1.405, 10.29], [7.111, 0.442, 15.287], [8.352, 6.4, 7.963], [6.032, 5.204, 6.847], [10.206, 9.215, 9.104], [9.302, 3.42, 22.956], [1.797, 10.28, 22.338], [9.876, 1.859, 20.851], [3.303, 6.102, 15.118], [9.954, 9.546, 15.75], [3.511, 8.142, 20.757], [3.239, 8.681, 22.786], [2.59, 4.97, 20.626], [1.611, 4.243, 18.426], [7.642, 9.699, 19.076], [9.881, 8.764, 24.601], [5.832, 3.806, 21.835], [1.827, 1.686, 24.262], [3.008, 1.644, 22.6], [5.36, 9.952, 16.916], [4.967, 5.803, 21.843], [2.16, 4.624, 14.32], [4.056, 3.462, 22.752], [8.614, 1.501, 22.752], [0.106, 10.256, 20.512], [1.718, 8.093, 14.798], [6.738, 4.836, 23.497], [5.851, 0.179, 21.715], [5.006, 6.347, 19.16], [9.693, 7.114, 22.715], [7.14, 7.827, 24.527], [5.864, 6.7, 23.576], [8.843, 8.865, 20.601], [9.808, 10.255, 22.461], [1.432, 3.636, 22.463], [1.908, 8.732, 24.416], [6.663, 2.133, 22.493], [8.823, 1.779, 17.023], [0.554, 7.007, 24.176], [1.651, 6.896, 22.477], [2.098, 2.102, 20.689], [5.689, 7.412, 20.652], [2.895, 6.726, 17.796], [1.82, 5.111, 24.485], [5.367, 2.579, 17.267], [0.702, 8.262, 19.946], [9.467, 0.186, 18.838], [8.618, 2.056, 19.126], [6.027, 9.325, 20.142], [8.647, 5.324, 22.717], [7.64, 6.822, 19.384], [0.909, 3.723, 20.415], [5.555, 9.745, 13.525], [9.613, 6.98, 20.099], [2.951, 5.257, 22.777], [0.439, 3.469, 24.157], [7.012, 8.955, 17.383], [8.31, 8.624, 23.122], [9.823, 1.504, 24.444], [2.566, 8.546, 19.066], [10.026, 5.261, 21.025], [4.445, 1.273, 20.828], [7.307, 10.417, 23.12], [3.574, 4.782, 18.808], [9.844, 5.294, 24.497], [1.077, 4.804, 15.943], [5.324, 8.472, 22.339], [7.342, 7.008, 22.03], [1.819, 10.431, 19.421], [3.869, 6.847, 23.838], [4.235, 0.105, 23.024], [3.636, 2.561, 18.26], [7.472, 0.908, 20.409], [6.63, 5.04, 18.986], [5.176, 3.897, 19.91], [5.131, 4.584, 17.431], [0.615, 10.354, 24.05], [6.436, 3.237, 15.337], [2.954, 7.384, 16.126], [9.107, 4.7, 16.514], [7.507, 4.444, 20.793], [8.924, 0.51, 15.727], [6.594, 0.665, 13.628], [4.882, 1.808, 13.494], [3.237, 1.172, 19.426], [9.901, 3.616, 18.813], [2.102, 0.344, 15.398], [7.166, 6.64, 12.032], [4.558, 1.147, 16.05], [0.089, 4.801, 17.482], [10.33, 6.28, 18.247], [1.702, 8.762, 17.134], [7.265, 3.36, 18.035], [6.886, 2.766, 12.86], [10.268, 2.602, 12.38], [4.279, 8.386, 15.998], [9.774, 1.749, 14.695], [1.174, 9.451, 15.671], [8.091, 3.265, 16.215], [3.377, 1.638, 14.687], [6.34, 0.904, 18.032]]}, "structure_after_r2SCAN": {"cell_angstrom": [10.5, 10.5, 30.0], "elements": "O O Si Si Si O O O Si O O Si O O Si O Si O Si Si O O O O O Si O Si O O O O Si O Si Si O O Si O O O O Si O O O O O O Si O O Si O O O O O O Si O Si O Si Si O O O Si Si O O O O O O O Hf O O Hf O Hf O Hf Hf O Hf O Hf Hf O O Hf O O O Hf O O O O O O Hf O O Hf O O Hf O O Hf O Hf O Hf O Hf Hf Hf O Hf O Hf O O O Hf O O O O O O O O O Hf O O Hf O V O O Ga V O Ga O O O O V O O O O O O O V Ga Ga O", "tags": "111000111001100110111010000111100000001000100111101011110011111010111000221111211121221112211211222122211221112111112111122122111212121122111112111111111111111111111111", "positions_angstrom": [[4.811, 9.668, 10.996], [9.654, 0.626, 10.801], [0.878, 6.731, 11.479], [5.177, 0.056, 7.138], [10.236, 8.836, 7.524], [8.065, 0.122, 8.837], [1.83, 2.828, 13.84], [1.837, 10.486, 10.711], [6.937, 2.75, 11.18], [1.141, 4.42, 7.917], [4.697, 5.555, 5.957], [9.926, 2.206, 10.852], [0.785, 0.337, 13.08], [2.021, 5.082, 5.553], [1.091, 3.98, 6.351], [1.127, 8.307, 11.842], [4.594, 9.224, 12.536], [6.965, 6.523, 7.101], [9.028, 9.942, 9.945], [4.848, 4.749, 9.761], [1.352, 6.311, 9.936], [5.476, 10.496, 8.701], [8.04, 6.746, 9.491], [4.266, 1.364, 6.739], [8.49, 2.088, 7.108], [3.159, 6.142, 6.083], [2.283, 10.496, 5.767], [5.05, 0.532, 10.167], [1.56, 5.798, 12.628], [0.89, 2.373, 10.065], [4.998, 6.105, 10.637], [9.384, 10.019, 6.728], [2.674, 8.983, 6.281], [4.204, 9.258, 6.858], [2.622, 1.268, 6.751], [8.585, 3.684, 6.764], [8.774, 4.814, 7.945], [2.877, 6.382, 7.67], [2.149, 1.315, 9.872], [6.706, 0.15, 6.532], [2.934, 7.616, 5.399], [1.292, 8.655, 7.112], [3.091, 9.68, 12.921], [8.154, 0.487, 7.259], [1.854, 2.555, 6.172], [8.358, 8.855, 10.934], [3.248, 4.55, 9.498], [3.937, 3.907, 14.791], [5.792, 3.713, 10.588], [9.471, 7.399, 7.331], [5.461, 3.661, 13.925], [7.084, 4.106, 6.174], [4.827, 7.639, 12.71], [0.466, 1.914, 13.532], [6.32, 1.266, 10.875], [8.007, 0.515, 12.846], [10.009, 3.853, 5.918], [5.543, 4.683, 8.321], [4.164, 9.948, 18.223], [9.758, 6.589, 11.492], [8.363, 7.227, 10.995], [5.419, 5.068, 13.077], [1.664, 9.798, 12.154], [2.164, 1.002, 8.311], [5.624, 6.362, 12.117], [2.068, 5.464, 8.734], [8.449, 2.905, 10.532], [3.755, 1.563, 10.207], [7.108, 0.89, 15.23], [8.352, 6.4, 7.963], [6.032, 5.204, 6.847], [10.206, 9.215, 9.104], [9.188, 4.159, 22.931], [1.682, 11.019, 22.312], [9.787, 2.648, 20.864], [3.398, 6.455, 15.009], [9.88, 9.998, 15.778], [3.42, 8.791, 20.766], [3.125, 9.42, 22.761], [2.484, 5.67, 20.574], [1.513, 4.855, 18.41], [7.583, 10.432, 19.057], [9.767, 9.503, 24.576], [5.726, 4.533, 21.832], [1.713, 2.424, 24.237], [2.894, 2.383, 22.574], [5.402, 10.372, 16.8], [4.855, 6.53, 21.822], [2.175, 4.955, 14.339], [3.942, 4.201, 22.727], [8.5, 2.24, 22.727], [0.106, 10.884, 20.514], [1.638, 8.391, 14.906], [6.624, 5.576, 23.472], [5.748, 0.901, 21.702], [4.912, 6.982, 19.131], [9.579, 7.853, 22.69], [7.026, 8.566, 24.502], [5.75, 7.44, 23.551], [8.79, 9.567, 20.568], [9.693, 10.994, 22.436], [1.318, 4.375, 22.438], [1.794, 9.471, 24.391], [6.54, 2.854, 22.487], [8.744, 2.348, 17.002], [0.439, 7.746, 24.151], [1.536, 7.635, 22.452], [1.917, 2.8, 20.7], [5.551, 8.121, 20.612], [2.81, 7.265, 17.663], [1.706, 5.85, 24.46], [5.28, 3.092, 17.25], [0.632, 8.955, 19.913], [9.472, 0.892, 18.881], [8.598, 2.738, 19.15], [6.02, 10.026, 20.17], [8.533, 6.063, 22.692], [7.559, 7.455, 19.352], [0.762, 4.472, 20.413], [5.606, 10.038, 13.496], [9.522, 7.689, 20.007], [2.836, 5.996, 22.752], [0.325, 4.208, 24.132], [7.122, 9.571, 17.361], [8.196, 9.362, 23.097], [9.709, 2.243, 24.419], [2.562, 9.096, 19.008], [9.914, 6.004, 20.983], [4.334, 2.0, 20.807], [7.192, 11.156, 23.095], [3.496, 5.413, 18.762], [9.729, 6.034, 24.472], [1.066, 5.271, 15.893], [5.21, 9.211, 22.314], [7.218, 7.752, 22.011], [1.922, 11.03, 19.41], [3.755, 7.586, 23.812], [4.121, 0.844, 22.999], [3.533, 3.181, 18.217], [7.398, 1.656, 20.395], [6.532, 5.677, 18.965], [5.069, 4.562, 19.908], [5.065, 5.138, 17.412], [0.501, 11.093, 24.025], [6.421, 3.672, 15.32], [2.993, 7.772, 15.957], [9.074, 5.276, 16.457], [7.401, 5.141, 20.788], [8.907, 1.015, 15.773], [6.671, 0.969, 13.549], [4.863, 2.12, 13.508], [3.052, 1.981, 19.496], [9.792, 4.342, 18.783], [2.044, 0.74, 15.327], [7.201, 6.707, 11.986], [4.488, 1.585, 16.101], [0.04, 5.435, 17.443], [10.283, 6.942, 18.17], [1.567, 9.438, 17.2], [7.175, 3.944, 18.038], [6.937, 2.906, 12.836], [10.295, 2.726, 12.31], [4.269, 8.834, 15.787], [9.91, 2.068, 14.698], [1.092, 9.879, 15.689], [8.012, 3.856, 16.266], [3.356, 1.979, 14.69], [6.232, 1.421, 18.003]]}, "run_times": ["melt and quench of 2 cells with the learned potential PET-MAD, 64 runs (168 atoms): 2,579 to 6,578 s each on 4 vCPUs (AMD EPYC, Intel Xeon).", "r²SCAN relaxation, 128 runs (168 atoms): 126 to 1,663 s each on 16 vCPUs (AMD EPYC, Intel Xeon).", "HSE06 single point, 4 runs (168 atoms): 616 to 1,709 s each on 16 vCPUs (AMD EPYC, Intel Xeon)."]}